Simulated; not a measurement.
{"formula": "Sr3LaZnRuO8", "space_group": "Amm2", "property": "magnetic ground state among collinear orders", "method": {"name": "r²SCAN", "program": "dft", "known_error": "On insulators without a U in our tests, it told rightly whether a magnet has a net moment or is an antiferromagnet in 124 of 135, missed measured ordered moments by 0.4 μB on average, and gave an order to 9 of 22 that really have none. Its competing phases and elements may have used any of our builds. Put on one zero, their energies agreed within 0.13 meV per atom in nine of ten, but about one magnetic run in fifty ended in another state."}, "notes": ["The moments are spins alone, and a site's is that within a sphere whose radius is about 0.4 of its atom's shortest bond. That holds only a third to three quarters of a 4d or 5d ion's spin.", "A label such as O1 counts that element's sites, in the structure's order."], "caution": "Some of these results are doubtful; see the notes after them.", "values": {"magnetic_order": "antiferromagnetic", "kind_of_order_is_decided_in_this_method": true, "net_moment_μB_per_formula_unit": 0.0, "site_moments_μB": {"Ru": [1.52, -1.52], "O1": [0.11, -0.11], "O2": [0.05, -0.05], "O5": [0.14, -0.14]}, "list_of_orders": [{"order": "the ground state's order (spins opposed in all of the Ru–Ru pairs at 5.54 Å, all at 5.56 Å and half at 6.87 Å)", "energy_meV_per_magnetic_atom": -12.3}, {"order": "spins opposed in all of the Ru–Ru pairs at 5.54 Å, none at 5.56 Å and half at 6.87 Å", "energy_meV_per_magnetic_atom": -8.6}, {"order": "spins opposed in none of the Ru–Ru pairs at 5.54 Å, all at 5.56 Å and all at 6.87 Å", "energy_meV_per_magnetic_atom": -6.9}, {"order": "spins opposed in none of the Ru–Ru pairs at 5.54 Å, all at 5.56 Å and none at 6.87 Å", "energy_meV_per_magnetic_atom": -6.0}, {"order": "parallel spins", "energy_meV_per_magnetic_atom": 0}]}, "structure": {"cell": {"a": 5.56, "b": 5.541, "c": 12.577}, "sites": [["Sr", "2a", 0, 0, 0], ["Sr", "2a", 0, 0, 0.2842], ["Sr", "2b", 0.5, 0, 0.4975], ["La", "2b", 0.5, 0, 0.7844], ["Zn", "2b", 0.5, 0, 0.1411], ["Ru", "2a", 0, 0, 0.6394], ["O", "2a", 0, 0, 0.4828], ["O", "2a", 0, 0, 0.8019], ["O", "2b", 0.5, 0, 0.3087], ["O", "2b", 0.5, 0, 0.9638], ["O", "8f", 0.2454, 0.2427, 0.643]], "relaxed_in": "r²SCAN", "starting_structure": "a calculated one from the Materials Project"}, "ground_state": {"method": "r²SCAN", "program": "dft", "energy_above_hull_meV_per_atom": 5}, "notes_on_the_results": {"notes": ["By their coarse meshes of k-points, the list's energies can be several meV off.", "Spins are opposed in all of the Ru–Ru pairs at 5.54 Å and in all at 5.56 Å. The spins form alternating (111) layers, 3.7 Å apart.", "This is the lowest state found from seven collinear starts. The list's distances and energies, per Ru, are from rougher runs with fewer k-points, on the structure relaxed from parallel spins. With the full k-points, and relaxed only where that promised a gain, this state lies 12.3 meV per Ru below parallel spins. Relaxing this order promised next to no gain, so its structure is the one to which the parallel start relaxed. The list leaves out further states, from −1.0 up.", "Without a U, the gap in r²SCAN of a compound with moments on an open d shell can be several times too narrow.", "The ground state leaves out spin–orbit coupling, which is strong on Ru, and can change or remove the moments, and with them the order and any gap."]}}